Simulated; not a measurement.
{"formula": "VFe2Ru", "space_group": "F-43m", "property": "magnetocrystalline anisotropy and orbital moments", "method": {"name": "r²SCAN with spin–orbit coupling, by second variation with a local stand-in for r²SCAN's exchange–correlation kernel in the spins' response", "program": "dft", "known_error": "We haven't tested its orbital moments against measurements."}, "notes": ["Orbital moments are means over a site's atoms, within atomic spheres, in second variation, and positive where parallel to the atom's spin.", "The finest k-mesh has 729 points, with 41 empty bands and a smearing of 0.1 eV.", "The remaining notes are on the crystal's structure and ground state.", "r²SCAN puts the magnetic metals Cr, Fe and Co too low in energy beside many of their compounds, so one that has been made can seem unstable, most of all where that element is among its competing phases.", "r²SCAN can give a metal moments that are too large, or that the real one lacks, and can choose the wrong order."], "caution": "The crystal's structure or ground state is in some doubt; see the notes after the results.", "structure": {"cell": {"a": 5.872}, "sites": [["V", "4a", 0, 0, 0], ["Fe", "4b", 0.5, 0.5, 0.5], ["Fe", "4c", 0.25, 0.25, 0.25], ["Ru", "4d", 0.75, 0.75, 0.75]], "relaxed_in": "r²SCAN", "starting_structure": "a calculated one from the Open Quantum Materials Database"}, "values": {"anisotropy_constant_MJ_per_m3": null, "spin_magnetisation_T": 1.12, "orbital_moments_μB": {"spins along a": {"V": -0.023, "Fe1": 0.051, "Fe2": 0.044, "Ru": 0.025}}}, "ground_state": {"method": "r²SCAN", "program": "dft", "energy_above_hull_meV_per_atom": 36, "magnetic_order": "ferrimagnetic"}, "notes_on_the_results": {"notes": ["In the calculated order, spins are opposed in all of the Fe2–V pairs at 2.54 Å and in all of the Fe1–V pairs at 2.94 Å. An element's sites are numbered as they come in the structure. The real crystal's pattern can be another.", "Spin–orbit coupling is added to the collinear state by second variation. In r²SCAN the spin moments within atomic spheres are V −0.97, Fe1 3.04, Fe2 2.44, Ru 0.78 μB.", "The crystal and its order are cubic, so to second order in the coupling no direction is favoured. The fourth-order constant that is left isn't calculated. In a metal it is usually some hundredths of a MJ/m³, but can be much more where an atom has a large orbital moment.", "The remaining notes are on the crystal's structure and ground state.", "The ground state leaves out spin–orbit coupling, which is strong on Ru, and can change or remove the moments, and with them the order and any gap."]}, "run_times": {"this_property": ["r²SCAN single point with force-theorem magnetic anisotropy (4 atoms, 9×9×9 k-mesh, spin-polarised): 36 s on 4 vCPUs (AMD EPYC)."]}}